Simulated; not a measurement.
{"formula": "C2H10CeCl3O3", "space_group": "P-1", "property": "band gap and magnetic moments under pressure", "method": {"name": "r²SCAN+rVV10, from cells of slightly less and more volume with the shape and atoms relaxed, at 0 K", "program": "dft", "known_error": "In our tests of r²SCAN on nine mostly stiff crystals without moments, the gap's dE/d ln V was on average 1.0 eV from the measured one and its dE/dP 7 meV per GPa, though a soft crystal's error per GPa can be many times that, and those tests say nothing of a magnet's slopes."}, "notes": ["Its molecules, chains or layers are only weakly bound to one another, so the modulus, and any slope per GPa, is rough.", "The remaining notes are on the crystal's structure and ground state.", "r²SCAN leaves the 4f electron of trivalent Ce at the Fermi level, which can make an insulator a metal. A partly filled 4f shell has several states in r²SCAN, and a calculation can end in one that is up to 0.1 eV per atom above the lowest.", "r²SCAN+rVV10 can choose the wrong magnetic order, or give one to a crystal that really has none."], "caution": "Some of these results are doubtful; see the notes after them.", "values": {"gap_slope_with_pressure_meV_per_GPa": -10.8, "gap_slope_with_log_volume_eV": 0.18, "least_direct_gap_slope_with_log_volume_eV": 0.17, "log_moment_slope_with_log_volume": 0.02, "hydrostatic_bulk_modulus_GPa": 16.4}, "structure": {"cell": {"a": 6.936, "b": 8.703, "c": 8.627, "alpha": 65.73, "beta": 73.05, "gamma": 89.29}, "sites": [["Ce", "2i", 0.0999, 0.2741, 0.4249], ["H", "2i", 0.0695, -0.0138, 0.7714], ["H", "2i", 0.1781, 0.5638, 0.0551], ["H", "2i", 0.2012, 0.2278, 0.8654], ["H", "2i", 0.2117, 0.0052, 0.9532], ["H", "2i", 0.3498, 0.7508, 0.1401], ["H", "2i", 0.3947, 0.1425, 0.7464], ["H", "2i", 0.4743, 0.7243, 0.9411], ["H", "2i", 0.4352, 0.785, 0.6436], ["H", "2i", 0.4562, 0.6389, 0.5852], ["H", "2i", 0.4679, 0.3957, 0.8583], ["C", "2i", 0.2371, 0.1217, 0.8308], ["C", "2i", 0.4124, 0.6604, 0.0866], ["O", "2i", 0.1015, 0.1078, 0.7371], ["O", "2i", 0.2583, 0.5245, 0.1376], ["O", "2i", 0.4685, 0.2882, 0.3858], ["Cl", "2i", 0.0723, 0.7273, 0.8397], ["Cl", "2i", 0.2207, 0.5209, 0.5366], ["Cl", "2i", 0.2495, 0.9881, 0.3734]], "relaxed_in": "r²SCAN+rVV10", "starting_structure": "a measured one from the Crystallography Open Database"}, "ground_state": {"method": "r²SCAN+rVV10", "program": "dft", "energy_above_hull_meV_per_atom": 84, "band_gap_eV": 1.0, "magnetic_order": "ferromagnetic", "kind_of_order_is_decided_in_this_method": false}, "notes_on_the_results": {"notes": ["With 2% less and more volume (steps of 0.02 in ln V), and the shape and atoms relaxed, in the same magnetic order, the pressure changes by +0.35 and −0.31 GPa, which is a bulk modulus of 16.4 GPa. Each 1% of volume changes a by 0.26%, b by 0.11% and c by 0.57%, and the angles too.", "The r²SCAN+rVV10 gap changes by −4 meV when squeezed and by +4 meV when stretched, so dE/d ln V is 0.18 eV and dE/dP is −10.8 meV per GPa.", "The gap stays direct, so the least direct gap has nearly the same slope.", "The integral of the spin density's size, which is 0.06 μB per atom, changes by −0.04% when squeezed and by +0.05% when stretched, so d ln m/d ln V is 0.02. The net moment doesn't change.", "A slope of under 1 eV in the volume is within the method's error, so even its sign is unsure.", "The remaining notes are on the crystal's structure and ground state.", "The magnetic order is undecided, since the lowest states are too close to rank with confidence.", "The gap depends on the order: in r²SCAN+rVV10 and on the same k-points, another state, with opposed spins and no net moment, has a gap that is 0.05 eV wider.", "Beside the open 4f shell of trivalent Ce, the gap in r²SCAN+rVV10 usually opens at the 4f levels, and one of this size was typically a third of HSE06's in our tests."]}, "run_times": {"this_property": ["r²SCAN+rVV10 relaxation in a fixed cell, with its SCF unconverged, 11 runs (38 atoms, 96 k-points, spin-polarised): 4.8 to 5.5 min each on 16 vCPUs (AMD EPYC), summing to 57 min.", "r²SCAN+rVV10 relaxation in a fixed cell, 11 runs (38 atoms, 96 k-points, spin-polarised): from 3.4 min (1 step) to 20 min (11 steps) on 32 vCPUs (AMD EPYC), summing to 2.6 h.", "r²SCAN+rVV10 single point with band energies, 3 runs (38 atoms, 96 k-points, spin-polarised): from 46 s to 83 s (both of those: bands at 81 k-points) on 16 vCPUs (AMD EPYC), summing to 3.1 min.", "Together these used 100 vCPU-hours."]}}